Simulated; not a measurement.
{"formula": "KTlZrF6", "space_group": "P-31c", "property": "spin–orbit splittings at the band edges", "method": {"name": "r²SCAN with spin–orbit coupling", "program": "dft", "known_error": "In our tests on 11 semiconductors with no atom heavier than tellurium, r²SCAN's split-off energies were typically 5% under the measured ones (in Carrier and Wei, arXiv:cond-mat/0403409), while its gaps are usually too narrow, and its spin splittings have had only one test against measurement (Sakano et al., arXiv:1205.3005)."}, "notes": ["The bands, and so the gap, were made self-consistent with spin–orbit coupling, with no atom moved.", "The crystal has an inversion, which with time reversal keeps every level twofold, so no band's spins are split.", "The remaining notes are on the crystal's structure and ground state.", "The gap of a halide in r²SCAN is typically 25 to 35% too narrow, by our tests.", "With spin–orbit coupling a gap in r²SCAN is usually too narrow, so it needn't be nearer the real one than the gap without."], "values": {"r²SCAN_gap_without_the_coupling_eV": 5.25, "r²SCAN_gap_with_the_coupling_eV": 5.03, "valence_top_at": "Γ", "conduction_bottom_at": "Γ", "valence_spin_splitting_meV": 0, "valence_spin_splitting_coefficient_α_eV_Å": 0, "conduction_spin_splitting_meV": 0, "conduction_spin_splitting_coefficient_α_eV_Å": 0}, "structure": {"cell": {"a": 6.497, "c": 9.752}, "sites": [["K", "2c", "1/3", "2/3", 0.25], ["Tl", "2b", 0, 0, 0], ["Zr", "2d", "2/3", "1/3", 0.25], ["F", "12i", 0.0718, 0.4099, 0.6358]], "relaxed_in": "r²SCAN", "starting_structure": "a calculated one from the Alexandria database"}, "ground_state": {"method": "r²SCAN", "program": "dft", "energy_above_hull_meV_per_atom": 52, "magnetic_order": "none"}, "notes_on_the_results": {"notes": ["Without the coupling, neither edge is a threefold level that lies clear of the other bands, so no split-off energy is given."]}, "run_times": {"this_property": ["r²SCAN+SOC single point with band energies (18 atoms, 24 k-points, with a search for the band edges over many further k-points): 19 s on 16 vCPUs (Intel Xeon)."]}}